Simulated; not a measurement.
{"formula": "BaPb(CO3)2", "space_group": "C2/c", "property": "effective masses", "method": {"name": "r²SCAN without spin–orbit coupling or phonons, as the bare bands' conductivity masses, averaged over each edge's carriers at 300 K", "program": "The DFT code and BoltzTraP2 26.3.1"}, "notes": ["A carrier's mass is the harmonic mean over directions.", "The distance to the next band is the least at one k-point, among the states within 0.1 eV of the edge.", "Spin–orbit coupling on its heavy atoms can change the masses markedly.", "Values are capped at 50 mₑ. A heavier mass is only rough, and the interpolation's noise can make it far too light.", "Coordinates of k are in the reciprocal axes of the conventional cell.", "The remaining notes are on the crystal's structure and ground state.", "The gap in r²SCAN is typically 20 to 30% too narrow, by our tests.", "With spin–orbit coupling a gap in r²SCAN is usually too narrow, so it needn't be nearer the real one than the gap without."], "caution": "Some of these results are doubtful; see the notes after them.", "values": {"electron_mass_mₑ": 1.7, "electron_masses_by_direction_mₑ": {"at 8° from the normal to the bc plane": 1.3, "along b": 1.7, "at 8° from c": 2.2}, "electron_density_of_states_mass_mₑ": 3.2, "effective_density_of_conduction_states_at_300_K_per_cm3": 1.4e+20, "conduction_bottom_at": "zone-boundary point k = (0.5, 0.5, 0)", "distance_to_the_next_conduction_band_eV": 0.12, "hole_mass_mₑ": 3.2, "hole_masses_by_direction_mₑ": {"along b": 1.9, "along [101]": 2.5, "at 13° from [10−1]": "over 50"}, "hole_density_of_states_mass_mₑ": 7.8, "effective_density_of_valence_states_at_300_K_per_cm3": 5.5e+20, "valence_top_at": "zone-boundary point k = (0, 1, 0)", "distance_to_the_next_valence_band_eV": 0.11}, "structure": {"cell": {"a": 8.807, "b": 10.279, "c": 7.196, "beta": 112.89}, "sites": [["Ba", "4e", 0, 0.1462, 0.25], ["Pb", "4e", 0, 0.5982, 0.25], ["C", "8f", 0.2448, 0.3838, 0.2857], ["O", "8f", 0.1024, 0.3852, 0.1367], ["O", "8f", 0.1774, 0.2236, 0.6565], ["O", "8f", 0.1979, 0.0096, 0.6174]], "relaxed_in": "r²SCAN", "starting_structure": "a calculated one from the Alexandria database"}, "ground_state": {"method": "r²SCAN", "program": "dft", "energy_above_hull_meV_per_atom": 22, "magnetic_order": "none"}, "notes_on_the_results": {"notes": ["Holes, whose edge lies at the zone-boundary point k = (0, 1, 0): 1.93 mₑ along b, 2.50 along [101] and 70 at 13° from [10−1], with a harmonic mean of 3.22. Their density-of-states mass, with all bands and valleys, is 7.82 mₑ. At the edge's own wavevector, the next band lies 0.35 eV lower. Among the states within 0.1 eV of the edge, that vertical distance falls to about 0.11 eV.", "HSE06 puts the valence top near k = (0.67, 0, −0.33), so the holes' masses may differ from these."], "on_the_method": {"known_error": "We have no test on bands as narrow as its holes', whose masses depend strongly on the functional, and whose real carriers often hop as small polarons."}}, "run_times": {"this_property": ["r²SCAN single point with band energies, 5 runs (20 atoms, 36 k-points): from 5 s (bands at 55 k-points) to 43 s (bands at 320 k-points) on 16 vCPUs, summing to 99 s.", "BoltzTraP2, band interpolation and Boltzmann transport (20 atoms, 7 bands, 572 irreducible k-points): 7 s on 4 vCPUs (AMD EPYC).", "Together these used 27 vCPU-minutes."]}}